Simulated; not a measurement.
{"formula": "Ba2YInSe5", "space_group": "Cmc2_1", "property": "the gap's shift by zero-point motion and by warming, and its slope", "method": {"name": "the gap with temperature, starting from the crystal as relaxed in r²SCAN+rVV10", "program": "VASP 6.6.1; our DFT code; the learned potential PET-OMAD; the learned potential PET-MAD", "settings": {"functional": "r2SCAN"}, "run_in": "r²SCAN", "in_general": "Second-order perturbation theory (Allen, Heine and Cardona, non-adiabatic) shifts the ground state's band edges by PBEsol's or r²SCAN's harmonic phonons, corrected for long polar waves. Thermal expansion comes from a learned potential, which relaxes the crystal itself, and its effect from the ground state's method. Anharmonicity, spin–orbit coupling and excitons are omitted. PBE's zero-point shifts mostly lie within 25% of measured ones (Miglio and others, 2020), and slopes are usually too gentle. A run that names no functional takes r²SCAN where the tool allows that for the crystal, and otherwise PBEsol. In our tests on 15 crystals, r²SCAN's zero-point shifts were 40% over measured ones at the median. PBEsol's shifts are ABINIT's or Quantum ESPRESSO 7.5's, with our own pseudopotentials. r²SCAN's are VASP's, from displaced supercells. Our scripts join the sums and work out α, the expansion, supercells' force constants and, outside ABINIT, the longest waves."}, "values": {"zero-point_shift_of_the_gap_with_r²SCAN's_phonons_in_meV": null, "shift_of_the_gap_at_300_K_from_the_static_crystal's_with_r²SCAN's_phonons_in_meV": null, "change_of_the_gap_with_temperature_near_300_K_with_r²SCAN's_phonons_in_meV/K": null, "change_of_the_gap_with_temperature_near_300_K_at_a_fixed_lattice_with_r²SCAN's_phonons_in_meV/K": null, "zero-point_shift_of_the_gap_at_a_fixed_lattice_with_r²SCAN's_phonons_in_meV": null, "shift_of_the_gap_at_300_K_at_a_fixed_lattice_with_r²SCAN's_phonons_in_meV": null, "band_gap_at_300_K_with_r²SCAN's_phonons_in_eV": null, "Fröhlich_coupling_α_of_the_more_strongly_coupled_carrier_with_r²SCAN's_phonons": null}, "structure": {"cell": {"a": 4.27, "b": 18.811, "c": 13.322}, "sites": [["Ba", "4a", 0, 0.1172, 0], ["Ba", "4a", 0, 0.1325, 0.3679], ["Y", "4a", 0, 0.2107, 0.6639], ["In", "4a", 0, 0.4482, 0.2449], ["Se", "4a", 0, 0.05, 0.6314], ["Se", "4a", 0, 0.291, 0.0238], ["Se", "4a", 0, 0.3129, 0.3127], ["Se", "4a", 0, 0.3568, 0.6813], ["Se", "4a", 0, 0.4948, 0.9163]], "relaxed_in": "r²SCAN+rVV10", "starting_structure": "a measured one from the Crystallography Open Database"}, "notes_on_the_results": {"notes": ["The gap with temperature, by the non-adiabatic theory of Allen, Heine and Cardona in VASP, with r²SCAN's electrons and harmonic phonons in the ground state's own cell: no result. Its electrons didn't reach self-consistency in r²SCAN."]}, "run_times": {"this_calculation": ["Our DFT code, r²SCAN single point (18 atoms, 40 k-points): 20 s on 4 vCPUs (AMD EPYC).", "Our DFT code, r²SCAN DFPT permittivity and Born charges with their ground state (18 atoms, 40 k-points, further k-points of its own for the field's response): 90 s on 16 vCPUs (AMD EPYC).", "The learned potential PET-OMAD, relaxation, and quasi-harmonic phonons in supercells (18-atom unit cell): 2.6 min on 4 vCPUs (AMD EPYC).", "Our DFT code, r²SCAN+rVV10 single point, 7 runs (18 atoms, 80 k-points): 13 to 23 s each on 16 vCPUs (AMD EPYC), summing to 2.1 min.", "Our DFT code, r²SCAN+rVV10 single point with band energies, 7 runs (18 atoms, 20 k-points, bands at 21 k-points): 13 to 24 s each on 16 vCPUs (AMD EPYC), summing to 2.0 min.", "The learned potential PET-MAD, relaxation, and quasi-harmonic phonons in supercells (18-atom unit cell): 3.5 min on 4 vCPUs (AMD EPYC)."]}}